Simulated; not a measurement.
{"formula": "Na6Mg2(CO3)4(SO4)", "space_group": "Fd-3", "property": "electric field gradients and quadrupole couplings", "method": {"name": "r²SCAN", "program": "dft", "known_error": "In our tests on 74 crystals, 83 quadrupole couplings of various elements lay typically 10% from the measured ones, and within 25% four times in five, though small ones can be far off."}, "notes": ["The gradients are for atoms at rest. Vzz is the tensor's principal value of largest size. A coupling is the size of eQVzz/h, for the isotope's tabulated quadrupole moment Q (Stone, IAEA, INDC(NDS)-0833, 2021). A site's number counts its element's sites in the structure's order.", "The remaining notes are on the crystal's structure and ground state.", "The gap in r²SCAN is typically 20 to 30% too narrow, by our tests."], "caution": "Some of these results are doubtful; see the notes after them.", "structure": {"origin_choice": 2, "cell": {"a": 13.843}, "sites": [["Na", "48f", 0.4074, 0.125, 0.125], ["Mg", "16c", 0, 0, 0], ["C", "32e", 0.218, 0.218, 0.218], ["S", "8b", 0.625, 0.625, 0.625], ["O", "32e", 0.437, 0.437, 0.437], ["O", "96g", 0.0172, 0.1031, 0.2759]], "relaxed_in": "r²SCAN", "starting_structure": "a measured one from the Crystallography Open Database"}, "values": {"sites": {"Na": {"Vzz_1e21_V_per_m2": 0.98, "asymmetry": 0.52, "Vzz_axis": "at 61° to its shortest bond (to O)", "isotope": "23Na", "quadrupole_coupling_size_MHz": 2.45, "highest_NQR_line_MHz": 1.28}, "Mg": {"Vzz_1e21_V_per_m2": 0.33, "asymmetry": 0.0, "isotope": "25Mg", "quadrupole_coupling_size_MHz": 1.61, "highest_NQR_line_MHz": 0.482}, "C": {"Vzz_1e21_V_per_m2": 3.27, "asymmetry": 0.0}, "S": {"Vzz_1e21_V_per_m2": 0.0}, "O1": {"Vzz_1e21_V_per_m2": 13.0, "asymmetry": 0.0, "isotope": "17O", "quadrupole_coupling_size_MHz": 8.07, "highest_NQR_line_MHz": 2.42}, "O2": {"Vzz_1e21_V_per_m2": -12.7, "asymmetry": 0.97, "isotope": "17O", "quadrupole_coupling_size_MHz": 7.87, "highest_NQR_line_MHz": 2.09}}}, "ground_state": {"method": "r²SCAN", "program": "dft", "energy_above_hull_meV_per_atom": 0, "magnetic_order": "none"}, "notes_on_the_results": {"notes": ["Where the asymmetry is near 1, Vzz's sign and axis say little.", "The remaining notes are on the crystal's structure and ground state.", "Learned potentials relaxed some other structures of this formula and put them higher, and DFT didn't calculate them, so one may still be lower."]}, "run_times": {"this_property": ["r²SCAN single point with electric field gradients (58 atoms, 4×4×4 k-mesh): 10 s on 16 vCPUs (AMD EPYC)."]}}